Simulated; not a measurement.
{"series": "Co_W in monolayer WSe₂", "what_changes": "the biaxial strain", "about": "These values are gathered from the members' own records, and the series may have further members that aren't given here. A pair of members is compared in the methods that have both. The methods disagree on it if two put it in opposite orders, each by more than any stated margin, and it's otherwise too close to tell if one is within that margin. Signs are counted likewise. A percentage is null where the mean size is within the margin. Agreement between methods doesn't show that they're right.", "quantities": [{"quantity": "the neutral defect's formation energy, with every element from its own phase, in eV", "methods_and_checks": ["Plane-wave DFT, of single defects or pairs in free-standing monolayers, in cells of 72 to 252 sites at Γ, with no spin–orbit coupling. Each charge's lowest shape and spin was searched for, and charged cells are corrected to a lone defect. HSE06, r²SCAN+rVV10 and rev-vdW-DF2 are relaxed on their own lattices. The screened hybrid, whose exact exchange follows the sheet's screening, is a single point on HSE06's structure. X_Y is X on a site of Y, v a vacancy, ad an adatom and i an interstitial. The levels missed their lab check, by about 15% of the gap against 12 that were measured on substrates, and ordered those no better than chance. HSE06's type of doping was right in 24 of 26 cases. No formation energy was checked against a measurement."], "members": [{"member": "-2%", "note": "Its reservoir is a metal that HSE06 suits poorly.", "HSE06": 3.52, "r²SCAN+rVV10": 3.21, "rev-vdW-DF2": 3.01}, {"member": "0%", "note": "Its reservoir is a metal that HSE06 suits poorly.", "HSE06": 3.31, "r²SCAN+rVV10": 3.15, "rev-vdW-DF2": 2.99}, {"member": "+2%", "note": "Its reservoir is a metal that HSE06 suits poorly.", "HSE06": 3.02, "r²SCAN+rVV10": 3.04, "rev-vdW-DF2": 3.11}, {"member": "+4%", "note": "Its reservoir is a metal that HSE06 suits poorly.", "HSE06": 2.67, "r²SCAN+rVV10": 2.83, "rev-vdW-DF2": 2.96}], "agreement": {"margin": 0.1, "all methods": {"on_each_member's_sign": {"agree": 4, "disagree": 0}, "on_each_pair's_order": {"agree": 1, "disagree": 1, "too_close_to_tell": 4}}, "r²SCAN+rVV10 against HSE06": {"on_each_member's_sign": {"agree": 4, "disagree": 0}, "on_each_pair's_order": {"agree": 5, "disagree": 0, "too_close_to_tell": 1}, "mean_difference": -0.0725, "mean_absolute_difference_as_percent_of_the_mean_size": 5.2, "mean_absolute_difference_in_changes_between_members_as_percent_of_their_mean_size": 56.0}, "rev-vdW-DF2 against HSE06": {"on_each_member's_sign": {"agree": 4, "disagree": 0}, "on_each_pair's_order": {"agree": 1, "disagree": 1, "too_close_to_tell": 4}, "mean_difference": -0.113, "mean_absolute_difference_as_percent_of_the_mean_size": 9.7, "mean_absolute_difference_in_changes_between_members_as_percent_of_their_mean_size": 98.9}}}, {"quantity": "the (+1/0) level, in eV above the middle of each method's own gap", "methods_and_checks": ["Plane-wave DFT, of single defects or pairs in free-standing monolayers, in cells of 72 to 252 sites at Γ, with no spin–orbit coupling. Each charge's lowest shape and spin was searched for, and charged cells are corrected to a lone defect. HSE06, r²SCAN+rVV10 and rev-vdW-DF2 are relaxed on their own lattices. The screened hybrid, whose exact exchange follows the sheet's screening, is a single point on HSE06's structure. X_Y is X on a site of Y, v a vacancy, ad an adatom and i an interstitial. The levels missed their lab check, by about 15% of the gap against 12 that were measured on substrates, and ordered those no better than chance. HSE06's type of doping was right in 24 of 26 cases. No formation energy was checked against a measurement."], "members": [{"member": "-2%", "note": "HSE06's gap is 2.15 eV.", "HSE06": -0.79, "screened hybrid": -0.74, "r²SCAN+rVV10": -0.65, "rev-vdW-DF2": -0.48}, {"member": "0%", "note": "HSE06's gap is 2.08 eV.", "HSE06": -0.79, "screened hybrid": -0.74, "r²SCAN+rVV10": -0.67, "rev-vdW-DF2": -0.55}, {"member": "+2%", "note": "HSE06's gap is 1.79 eV.", "HSE06": -0.67, "screened hybrid": -0.63, "r²SCAN+rVV10": -0.55, "rev-vdW-DF2": -0.23}, {"member": "+4%", "note": "HSE06's gap is 1.49 eV.", "HSE06": -0.61, "screened hybrid": -0.57, "r²SCAN+rVV10": -0.55, "rev-vdW-DF2": -0.18}], "agreement": {"margin": 0.1, "all methods": {"on_each_member's_sign": {"agree": 4, "disagree": 0}, "on_each_pair's_order": {"agree": 2, "disagree": 0, "too_close_to_tell": 4}}, "screened hybrid against HSE06": {"on_each_member's_sign": {"agree": 4, "disagree": 0}, "on_each_pair's_order": {"agree": 4, "disagree": 0, "too_close_to_tell": 2}, "mean_difference": 0.045, "mean_absolute_difference_as_percent_of_the_mean_size": 6.3, "mean_absolute_difference_in_changes_between_members_as_percent_of_their_mean_size": 6.1}, "r²SCAN+rVV10 against HSE06": {"on_each_member's_sign": {"agree": 4, "disagree": 0}, "on_each_pair's_order": {"agree": 2, "disagree": 0, "too_close_to_tell": 4}, "mean_difference": 0.11, "mean_absolute_difference_as_percent_of_the_mean_size": 15.4, "mean_absolute_difference_in_changes_between_members_as_percent_of_their_mean_size": 36.4}, "rev-vdW-DF2 against HSE06": {"on_each_member's_sign": {"agree": 4, "disagree": 0}, "on_each_pair's_order": {"agree": 4, "disagree": 0, "too_close_to_tell": 2}, "mean_difference": 0.355, "mean_absolute_difference_as_percent_of_the_mean_size": 49.7, "mean_absolute_difference_in_changes_between_members_as_percent_of_their_mean_size": 109.1}}}, {"quantity": "the (0/-1) level, in eV above the middle of each method's own gap", "methods_and_checks": ["Plane-wave DFT, of single defects or pairs in free-standing monolayers, in cells of 72 to 252 sites at Γ, with no spin–orbit coupling. Each charge's lowest shape and spin was searched for, and charged cells are corrected to a lone defect. HSE06, r²SCAN+rVV10 and rev-vdW-DF2 are relaxed on their own lattices. The screened hybrid, whose exact exchange follows the sheet's screening, is a single point on HSE06's structure. X_Y is X on a site of Y, v a vacancy, ad an adatom and i an interstitial. The levels missed their lab check, by about 15% of the gap against 12 that were measured on substrates, and ordered those no better than chance. HSE06's type of doping was right in 24 of 26 cases. No formation energy was checked against a measurement."], "members": [{"member": "-2%", "note": "HSE06's gap is 2.15 eV. At the charge -1, r²SCAN+rVV10 has another shape or spin than HSE06, and rev-vdW-DF2 starts from that.", "HSE06": 0.31, "screened hybrid": 0.47, "r²SCAN+rVV10": 0.32, "rev-vdW-DF2": 0.45}, {"member": "0%", "note": "HSE06's gap is 2.08 eV.", "HSE06": 0.13, "screened hybrid": 0.19, "r²SCAN+rVV10": 0.24}, {"member": "+2%", "note": "HSE06's gap is 1.79 eV.", "HSE06": 0.21, "screened hybrid": 0.27, "r²SCAN+rVV10": 0.28, "rev-vdW-DF2": 0.33}, {"member": "+4%", "note": "HSE06's gap is 1.49 eV.", "HSE06": 0.23, "screened hybrid": 0.28, "r²SCAN+rVV10": 0.28, "rev-vdW-DF2": 0.34}]}]}